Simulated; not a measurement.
{"formula": "Ag7BiSe6", "space_group": "R3", "property": "relaxed structure and formation energy", "method": {"name": "r²SCAN", "program": "our DFT code", "known_error": "On compounds other than oxides and halides in our tests, it missed measured formation enthalpies by 0.06 eV per atom and volumes by 1.6% on average. Its competing phases and elements may have used any of our builds. Put on one zero, their energies agreed within 0.13 meV per atom in nine of ten, but about one magnetic run in fifty ended in another state."}, "notes": ["A learned potential took the relaxation's first steps, and DFT finished it. No distortion of lower symmetry was looked for, except any that an order of spins or orbitals brings, so the crystal may be unstable against one.", "The values with spin–orbit coupling rest on a further run, with no atom moved. All the others leave it out. In our tests on six compounds, our DFT code and VASP differed by 0.01 eV per atom on average in the coupling's effect on the formation energy.", "The hull is built from a list of measured and predicted phases of these elements, in the same method. Most of those were relaxed by a learned potential and then loosely by DFT, which in a few left the potential's cell as it was.", "In our tests the cohesive energies of 22 transition metals missed by 0.4 eV per atom on average, and a compound carries its elements' errors in proportion.", "Without spin–orbit coupling, which lowers free atoms of Tl, Pb, Bi and Po, the cohesive energy is too high.", "The states at the Fermi level are averaged over about 0.1 eV.", "A label such as Ag1 counts that element's sites, in the structure's order.", "The formation energy is relative to fcc Ag, rhombohedral Bi and trigonal Se.", "Our list of phases has no other structure of this formula, so none was compared."], "caution": "Some of these results are doubtful; see the notes after them.", "values": {"formation_energy_eV_per_atom": -0.093, "energy_above_hull_meV_per_atom": 88, "cohesive_energy_eV_per_atom": 2.77, "band_gap_eV": 0.0, "states_at_fermi_level_per_eV_per_atom": 0.65, "unenhanced_sommerfeld_coefficient_mJ_per_K2_per_mol_of_atoms": 1.54, "density_g_per_cm3": 7.18, "volume_Å3_per_atom": 23.75, "magnetic_order": "none", "formation_energy_with_spin_orbit_eV_per_atom": -0.074, "band_gap_with_spin_orbit_eV": 0.0, "states_at_fermi_level_with_spin_orbit_per_eV_per_atom": 0.62, "dimensions_of_bonding": 3, "is_polar": true, "nearest_neighbours_Å": {"Ag–Se": 2.64, "Bi–Se": 2.88}, "neighbours": {"Ag1": "6 Se (3 at 2.87 and 3 at 2.90 Å) and 3 Ag at 3.40 Å [AgSe₆ octahedron, angles 80 to 98°]", "Ag2": "4 Se at 2.64 to 2.73 Å and 3 Ag (1 at 2.84, 1 at 2.98 and 1 at 3.40 Å) [AgSe₄ tetrahedron, angles 101 to 120°]", "Ag3": "4 Se at 2.66 to 2.94 Å and 4 Ag (1 at 2.84, 1 at 2.98 and 2 at 3.06 Å)", "Bi": "6 Se (3 at 2.88 and 3 at 2.94 Å) [BiSe₆ octahedron, angles 84 to 96°]", "Se1": "5 Ag at 2.64 to 2.94 Å and 1 Bi at 2.94 Å", "Se2": "5 Ag at 2.66 to 2.90 Å and 1 Bi at 2.88 Å"}, "shortest_distances_of_other_pairs_Å": {"Ag–Bi": 3.76}, "lowest_mixture_of_other_formulas": [{"formula": "Ag2Se", "space_group": "P2_12_12_1", "share_of_atoms": 0.571, "formation_energy_eV_per_atom": -0.132, "structure_is_from": "the Materials Project"}, {"formula": "AgBiSe2", "space_group": "R-3m", "share_of_atoms": 0.286, "formation_energy_eV_per_atom": -0.322, "structure_is_from": "the Materials Project"}, {"formula": "AgSe2", "space_group": "Pnnm", "share_of_atoms": 0.143, "formation_energy_eV_per_atom": -0.088, "structure_is_by_analogy": true}], "energy_above_that_mixture_meV_per_atom": 88}, "structure": {"cell": {"a": 7.359, "c": 21.269}, "sites": [["Ag", "3a", 0, 0, 0], ["Ag", "9b", -0.007, 0.3435, 0.4482], ["Ag", "9b", 0.0984, 0.6759, 0.2008], ["Bi", "3a", 0, 0, 0.3179], ["Se", "9b", 0.0081, 0.6642, 0.0658], ["Se", "9b", 0.019, 0.4019, 0.5754]], "relaxed_in": "r²SCAN", "before_relaxation": {"source": "a calculated one from the Alexandria database", "space_group": "R3", "cell": {"a": 7.421, "c": 21.509}, "sites": [["Ag", "3a", 0, 0, 0], ["Ag", "9b", 0.0014, 0.3475, 0.4498], ["Ag", "9b", 0.0977, 0.6784, 0.203], ["Bi", "3a", 0, 0, 0.3203], ["Se", "9b", 0.0122, 0.6714, 0.0678], ["Se", "9b", 0.0211, 0.4039, 0.5769]]}}, "notes_on_the_results": {"notes": ["In a separate calculation of its elastic constants at 0 K, a strain lowered the structure's energy, so it came out mechanically unstable. These values are for it undistorted.", "Through its 6 Se, Ag1 shares edges with 6 Ag and 3 Bi, and corners with 12 Ag (Ag–Se–Ag 124 to 173°). Through their 4 Se, Ag2 and Ag3 each share edges with 4 Ag and 1 Bi, and corners with 8 Ag (Ag–Se–Ag 70 to 173°) and 2 Bi. Through its 6 Se, Bi shares edges with 9 Ag, and corners with 12 Ag.", "No lower state came from starting with parallel or opposed spins.", "Its Fermi level lies about 0.3 eV below a gap of about 1.0 eV, with 2 holes between them for every 14 atoms."]}, "run_times": {"relaxation_and_ground_state": ["The learned potential PET-MAD, first guess at the structure, which DFT may not use (14 atoms): 15 s on 4 vCPUs (Intel Xeon).", "Our DFT code, r²SCAN single point, 3 runs (14 atoms): from 21 s (100 k-points, light settings) to 23 s (3×3×3 k-mesh, spin-polarised) on 4 vCPUs (AMD EPYC), summing to 66 s.", "Our DFT code, r²SCAN single point, 10 runs: from 13 s (14 atoms, 100 k-points, spin-polarised, light settings) to 87 s (28 atoms, 64 k-points, spin-polarised, light settings) on 16 vCPUs (AMD EPYC), summing to 4.8 min.", "Our DFT code, r²SCAN relaxation (14 atoms, 5×5×5 k-mesh, 6 steps): 23 s on 16 vCPUs (AMD EPYC).", "Our DFT code, r²SCAN single point with band energies (14 atoms, 162 k-points, bands at 145 k-points): 33 s on 16 vCPUs (AMD EPYC).", "Our DFT code, r²SCAN single point with density of states (14 atoms, 4×4×4 k-mesh, 8×8×8 k-mesh for the density of states): 23 s on 16 vCPUs (AMD EPYC).", "Our DFT code, r²SCAN+SOC single point with density of states (14 atoms, 4×4×4 k-mesh, 8×8×8 k-mesh for the density of states): 87 s on 16 vCPUs (AMD EPYC).", "Together these used 2.1 vCPU-hours."]}}